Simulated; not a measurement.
{"formula": "NdCr2Si2", "space_group": "I4/mmm", "property": "relaxed structure and formation energy", "method": {"name": "r²SCAN", "program": "our DFT code", "known_error": "On magnetic metals in our tests, it missed measured formation enthalpies by 0.08 eV per atom and volumes by 2% on average. Its competing phases and elements may have used one too. Put on one zero, their energies agreed within 0.13 meV per atom in nine of ten, but about one magnetic run in fifty ended in another state."}, "notes": ["A learned potential took the relaxation's first steps, and DFT finished it. No distortion of lower symmetry was looked for, except any that an order of spins or orbitals brings, so the crystal may be unstable against one.", "The hull is built from a list of measured and predicted phases of these elements, in the same method. Most of those were relaxed by a learned potential and then loosely by DFT, which in a few left the potential's cell as it was.", "The states at the Fermi level are averaged over about 0.1 eV.", "Our list of phases has no other structure of this formula, so none was compared.", "Nd is calculated as trivalent, with its 4f electrons held in the core, so their moment and levels are left out. Its PAW file is pslibrary's, regenerated with an added f projector that was set by agreement with VASP.", "Holding 4f in the core leaves false steps in formation energy from one lanthanide to the next. The energy above the hull mostly cancels these steps. r²SCAN puts the magnetic metals Cr, Fe and Co too low in energy beside many of their compounds, so one that has been made can seem unstable, most of all where that element is among its competing phases. In our tests, the formation energies of CoSb, Co₂P, Zr₂Co, HfCo₂, FeGe, FeSi and Cr₃Si lay about 0.1 to 0.2 eV per atom above measured ones, but those of Pt's alloys with Cr or Fe (CrPt₃, FePt, FePt₃ and Fe₃Pt) lay about as far below. A frozen 4f shell overstates the lanthanides' contraction. In our r²SCAN tests against measured cells, insulators' volumes were typically 2% too large with Pr or Nd and 1 to 2% too small with Dy to Tm, against 0.5% too large with Y, La or Lu.", "r²SCAN can give a metal moments that are too large, or that the real one lacks, and can choose the wrong order.", "r²SCAN's large moments on Cr made several metals' volumes over 5% too large in our tests."], "structure": {"cell": {"a": 4.082, "c": 10.768}, "sites": [["Nd", "2a", 0, 0, 0], ["Cr", "4d", 0, 0.5, 0.25], ["Si", "4e", 0, 0, 0.3865]], "relaxed_in": "r²SCAN", "before_relaxation": {"source": "a calculated one from the Materials Project", "space_group": "I4/mmm", "cell": {"a": 3.921, "c": 10.828}, "sites": [["Nd", "2a", 0, 0, 0], ["Cr", "4d", 0, 0.5, 0.25], ["Si", "4e", 0, 0, 0.38]]}}, "values": {"formation_energy_eV_per_atom": -0.548, "energy_above_hull_meV_per_atom": 0, "band_gap_eV": 0.0, "states_at_fermi_level_per_eV_per_atom": 0.42, "unenhanced_sommerfeld_coefficient_mJ_per_K2_per_mol_of_atoms": 0.99, "density_g_per_cm3": 5.63, "volume_Å3_per_atom": 17.95, "magnetic_order_without_4f_moments": "antiferromagnetic", "kind_of_order_is_decided_in_this_method": true, "net_moment_without_4f_moments_μB_per_formula_unit": 0.0, "dimensions_of_bonding": 3, "is_polar": false, "nearest_neighbours_Å": {"Si–Si": 2.44, "Cr–Si": 2.52, "Nd–Si": 3.13}, "neighbours": {"Nd": "8 Si at 3.13 Å and 8 Cr at 3.38 Å", "Cr": "4 Si at 2.52 Å, 4 Cr at 2.89 Å and 4 Nd at 3.38 Å", "Si": "1 Si at 2.44 Å, 4 Cr at 2.52 Å and 4 Nd at 3.13 Å"}, "lowest_mixture_of_other_formulas": [{"formula": "NdCrSi2", "space_group": "Cmcm", "share_of_atoms": 0.8, "formation_energy_eV_per_atom": -0.591, "structure_is_by_analogy": true}, {"formula": "Cr", "share_of_atoms": 0.2}], "energy_above_that_mixture_meV_per_atom": -75}, "notes_on_the_results": {"notes": ["The formation energy is relative to double hcp Nd, antiferromagnetic bcc Cr and diamond Si."]}, "run_times": {"relaxation_and_ground_state": ["The learned potential PET-OMat, first guess at the structure, which DFT may not use (5 atoms): 9 s on 4 vCPUs (Intel Xeon).", "Our DFT code, r²SCAN single point, 11 runs (spin-polarised): from 8 s (5 atoms, 128 k-points) to 22 s (5 atoms, 972 k-points) on 4 vCPUs (AMD EPYC), summing to 2.5 min.", "Our DFT code, r²SCAN single point, 2 runs (10 atoms, 288 k-points, spin-polarised, light settings): 10 to 12 s each on 16 vCPUs (AMD EPYC).", "Our DFT code, r²SCAN relaxation, 2 runs (5 atoms, spin-polarised): 23 s (400 k-points, 6 steps) and 26 s (512 k-points, 8 steps) on 4 vCPUs (AMD EPYC).", "Our DFT code, r²SCAN relaxation (10 atoms, 200 k-points, spin-polarised, 6 steps): 14 s on 16 vCPUs (AMD EPYC).", "Our DFT code, r²SCAN single point with band energies (5 atoms, 972 k-points, bands at 210 k-points, spin-polarised): 21 s on 16 vCPUs (AMD EPYC).", "Together these used 29 vCPU-minutes."]}}